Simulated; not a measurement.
{"formula": "Ba4N12Te", "space_group": "R-3", "property": "relaxed structure and formation energy", "method": {"name": "r²SCAN", "program": "dft", "known_error": "On compounds other than oxides and halides in our tests, it missed measured formation enthalpies by 0.06 eV per atom and volumes by 1.6% on average. Its competing phases and elements may have used any of our builds. Put on one zero, their energies agreed within 0.13 meV per atom in nine of ten, but about one magnetic run in fifty ended in another state."}, "notes": ["The values with spin–orbit coupling rest on a further run, with no atom moved. All the others leave it out.", "The hull is built from a list of measured and predicted phases of these elements, in the same method. Most of those were relaxed by a learned potential and then loosely by DFT, which in a few left the potential's cell as it was.", "The states at the Fermi level are averaged over about 0.1 eV.", "A label such as Ba1 counts that element's sites, in the structure's order.", "The formation energy is relative to bcc Ba, N₂ molecules and trigonal Te.", "Our list of phases has no other structure of this formula, so none was compared."], "values": {"formation_energy_eV_per_atom": -0.533, "energy_above_hull_meV_per_atom": 82, "cohesive_energy_eV_per_atom": 4.53, "band_gap_eV": 0.0, "states_at_fermi_level_per_eV_per_atom": 0.42, "unenhanced_sommerfeld_coefficient_mJ_per_K2_per_mol_of_atoms": 0.98, "density_g_per_cm3": 4.14, "volume_Å3_per_atom": 19.95, "magnetic_order": "none", "formation_energy_with_spin_orbit_eV_per_atom": -0.532, "band_gap_with_spin_orbit_eV": 0.0, "states_at_fermi_level_with_spin_orbit_per_eV_per_atom": 0.42, "dimensions_of_bonding": 3, "is_polar": false, "nearest_neighbours_Å": {"N–N": 1.15, "Ba–N": 2.75, "Ba–Te": 3.66}, "neighbours": {"Ba1": "12 N (6 at 2.94 and 6 at 3.01 Å) and 2 Te at 4.34 Å", "Ba2": "8 N at 2.75 to 3.11 Å and 2 Te at 3.66 Å", "N1": "1 N at 1.15 Å and 3 Ba (1 at 2.91, 1 at 2.94 and 1 at 3.11 Å)", "N2": "1 N at 1.15 Å and 3 Ba (1 at 2.75, 1 at 3.00 and 1 at 3.01 Å)", "Te": "8 Ba (6 at 3.66 and 2 at 4.34 Å)"}, "lowest_mixture_of_other_formulas": [{"formula": "BaN2", "space_group": "C2/c", "share_of_atoms": 0.529, "formation_energy_eV_per_atom": -0.68, "structure_is_from": "the Materials Project"}, {"formula": "N2", "space_group": "Pa-3", "share_of_atoms": 0.353, "formation_energy_eV_per_atom": -0.016, "structure_is_from": "the Materials Project"}, {"formula": "BaTe", "space_group": "Fm-3m", "share_of_atoms": 0.118, "formation_energy_eV_per_atom": -2.121, "structure_is_from": "the Materials Project"}], "energy_above_that_mixture_meV_per_atom": 82}, "structure": {"cell": {"a": 11.637, "c": 8.675}, "sites": [["Ba", "3a", 0, 0, 0], ["Ba", "9e", 0.5, 0, 0], ["N", "18f", 0.0305, 0.2575, 0.912], ["N", "18f", 0.0497, 0.4502, 0.7043], ["Te", "3b", 0, 0, 0.5]], "relaxed_in": "r²SCAN", "before_relaxation": {"source": "a calculated one from the Alexandria database", "space_group": "R-3", "cell": {"a": 11.83, "c": 8.732}, "sites": [["Ba", "3a", 0, 0, 0], ["Ba", "9e", 0.5, 0, 0], ["N", "18f", 0.0265, 0.2553, 0.9131], ["N", "18f", 0.0515, 0.4492, 0.7057], ["Te", "3b", 0, 0, 0.5]]}}, "notes_on_the_results": {"notes": ["DFT reaches this structure both by itself and after a learned potential has taken the relaxation's first steps. No distortion of lower symmetry was looked for, except any that an order of spins or orbitals brings, so the crystal may be unstable against one.", "Through its 12 N and 2 Te, Ba1 shares faces with 6 Ba, edges with 6 Ba, and corners with 8 Ba. Through its 8 N and 2 Te, Ba2 shares faces with 6 Ba, edges with 2 Ba, and corners with 8 Ba.", "No moments survive from a start with parallel spins."]}, "run_times": {"relaxation_and_ground_state": ["The learned potential PET-MAD, first guess at the structure, which DFT may not use (17 atoms): 13 s on 4 vCPUs (AMD EPYC).", "r²SCAN single point, 3 runs (17 atoms): from 11 s (100 k-points, light settings) to 14 s (3×3×3 k-mesh, spin-polarised) on 4 vCPUs (AMD EPYC), summing to 37 s.", "r²SCAN single point, 2 runs (17 atoms): 8 s (100 k-points, spin-polarised, light settings) and 11 s (7×7×7 k-mesh) on 16 vCPUs (AMD EPYC).", "r²SCAN relaxation, 2 runs (17 atoms): 8 s (54 k-points, 5 steps) and 16 s (5×5×5 k-mesh, 10 steps) on 16 vCPUs (AMD EPYC).", "r²SCAN single point with band energies (17 atoms, 162 k-points, bands at 149 k-points): 22 s on 16 vCPUs (AMD EPYC).", "r²SCAN single point with density of states (17 atoms, 4×4×4 k-mesh, 8×8×8 k-mesh for the density of states): 11 s on 16 vCPUs (AMD EPYC).", "r²SCAN+SOC single point with density of states (17 atoms, 4×4×4 k-mesh, 8×8×8 k-mesh for the density of states): 34 s on 16 vCPUs (AMD EPYC).", "Together these used 33 vCPU-minutes."]}}